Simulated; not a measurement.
{"formula": "ScCr2B4", "space_group": "Immm", "property": "magnetic ordering temperature, exchange couplings and magnons", "method": {"name": "r²SCAN linear response, with a classical Monte Carlo", "program": "The DFT code and UppASD 6.0.2"}, "notes": ["The spins are turned slightly, with all the electrons free to relax, and the energy is mapped on E = −Σ J e·e over pairs of unit vectors, so a positive J favours parallel spins.", "The model leaves out anisotropy, which can hold a collinear order against a small gain.", "The Curie–Weiss temperature is much rougher than an ordering temperature, and can have the wrong sign where couplings compete.", "A coupling's neighbours are the number of such pairs that an atom of its first site has, on average.", "The remaining notes are on the crystal's structure and ground state.", "r²SCAN puts the magnetic metals Cr, Fe and Co too low in energy beside many of their compounds, so one that has been made can seem unstable, most of all where that element is among its competing phases.", "r²SCAN can give a metal moments that are too large, or that the real one lacks, and can choose the wrong order."], "caution": "Some of these results are doubtful; see the notes after them.", "values": {"neel_temperature_K": null, "mean_field_temperature_K": null, "curie_weiss_temperature_K": -878, "model_keeps_the_order": false, "magnon_bandwidth_meV": null, "mean_spins_with_what_they_induce_μB": {"Cr": 2.0}, "chief_couplings": [{"pair": "Cr–Cr", "distance_Å": 2.79, "neighbours": 2, "spins": "opposed", "J_meV": -73.3}, {"pair": "Cr–Cr", "distance_Å": 2.79, "neighbours": 2, "spins": "parallel", "J_meV": -18.9}, {"pair": "Cr–Cr", "distance_Å": 3.02, "neighbours": 2, "spins": "opposed", "J_meV": -17.6}, {"pair": "Cr–Cr", "distance_Å": 3.3, "neighbours": 2, "spins": "opposed", "J_meV": -16.7}, {"pair": "Cr–Cr", "distance_Å": 4.47, "neighbours": 2, "spins": "parallel", "J_meV": 36.6}, {"pair": "Cr–Cr", "distance_Å": 4.47, "neighbours": 2, "spins": "parallel", "J_meV": 5.8}, {"pair": "Cr–Cr", "distance_Å": 5.93, "neighbours": 2, "spins": "opposed", "J_meV": -17.6}, {"pair": "Cr–Cr", "distance_Å": 6.92, "neighbours": 2, "spins": "parallel", "J_meV": -25.8}, {"pair": "Cr–Cr", "distance_Å": 6.92, "neighbours": 2, "spins": "opposed", "J_meV": -1.0}]}, "structure": {"cell": {"a": 3.018, "b": 3.302, "c": 13.194}, "sites": [["Sc", "2a", 0, 0, 0], ["Cr", "4j", 0.5, 0, 0.1866], ["B", "4i", 0, 0, 0.4283], ["B", "4j", 0.5, 0, 0.3581]], "relaxed_in": "r²SCAN", "starting_structure": "a calculated one from the Alexandria database"}, "ground_state": {"method": "r²SCAN", "program": "dft", "energy_above_hull_meV_per_atom": 76, "magnetic_order": "antiferromagnetic"}, "notes_on_the_results": {"notes": ["The state that began with all its spins parallel has moments of quite other sizes, and lies 99 meV per spin above this order in r²SCAN, which is far less than in the model. So its spins don't follow the model, and none of these values can be relied on.", "In this calculation it is a metal.", "All of one atom's couplings add up to: Cr +245 meV. In such a sum each counts as positive where it favours this order. The model fades them out between 12 and 24 Å, and each sum is of the faded ones, though the chief couplings are given whole. Pairs that the crystal's symmetry relates have different couplings in this order, which no Heisenberg model on a rigid lattice would give. One cause may be that the order strains the cell, so that the pairs' lengths differ from those listed by up to 0.04 Å. The couplings are therefore averaged, and then add up to: Cr +207 meV. In the model, parallel spins lie 217 meV per spin above this order, with the structure held.", "Cooled in UppASD, the model ends in another collinear order, 110 meV per spin below this order. That gain is 52.6% of the cooled state's energy. In that state the Cr–Cr pairs at 2.79 Å that are parallel in this order have a mean cosine of −1.00, and the Cr–Cr pairs at 3.02 Å that are opposed in this order have a mean cosine of +1.00. That is for the averaged couplings. With those that were calculated, a small turn lowers this order's energy markedly, so a canted state or another order may lie lower.", "In a classical Monte Carlo (UppASD) the cooled state orders at 1500 K, against 1690 K in mean field. Since that state isn't the collinear order that was calculated, neither of its temperatures is given as a value. Couplings from small turns may not hold so far from the calculated order, so they suggest only that turning some spins would lower it.", "The response is on a k-mesh of 720 points, with a smearing of 0.1 eV.", "A metal's distant couplings converge slowly. In our test on 142 metals of up to 16 atoms, by the force theorem, a k-mesh 1.5 times as fine, with the couplings faded out by 36 Å, changed the mean-field temperature by a median 1%. It changed those stiffnesses and magnon speeds that we would give as values by a median 3%, and one in ten by over 14%, and it reversed the order's stability against small turns in 9 of the metals.", "The remaining notes are on the crystal's structure and ground state.", "In its magnetic order, a distortion strains the crystal by up to 0.6%, which is averaged out in the structure that is given."]}, "run_times": {"this_property": ["r²SCAN single point (14 atoms, 108 k-points, spin-polarised, light settings): 13 s on 4 vCPUs (AMD EPYC).", "r²SCAN single point with exchange couplings (14 atoms, 720 k-points, spin-polarised): 24 min on 8 vCPUs (Intel Xeon).", "UppASD, classical Heisenberg Monte Carlo temperature scan with the model's ground state (4 spins and 3,544 couplings per cell, supercells of some thousands of spins): 9.0 min on 4 vCPUs (AMD EPYC).", "Together these used 3.8 vCPU-hours."]}}